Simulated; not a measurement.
{"formula": "Nb3TeSe3", "space_group": "P6_3/m", "property": "random alloy", "of": {"alloy": "Nb3(Te1-xSex)4", "x": 0.75}, "method": {"name": "r²SCAN+rVV10 on a special quasirandom cell of 56 atoms, at 0 K and without the entropy of mixing", "program": "The DFT code, and icet 4.0 for the arrangement", "known_error": "We have no test on such alloys, and in our tests on eight alloys of two metals, the mixing energy missed the measured or fitted one by 17 meV per atom on average, and by 48 in Cu–Au."}, "notes": ["Neither end member was found to have moments, and the cell was calculated without spin.", "The distances are means over each shared site's 4 or 6 nearest atoms.", "Te is spread evenly over 2 kinds of site, though real atoms may prefer one.", "The formation energy is relative to bcc Nb, trigonal Te and trigonal Se."], "values": {"mixing_energy_meV_per_atom": 18.3, "interaction_parameter_eV_per_shared_site": 0.171, "formation_energy_eV_per_atom": -0.895, "density_g_per_cm3": 6.69, "volume_Å3_per_atom": 22.79, "volume_above_vegards_law_percent": 0.3, "mean_nearest_neighbour_distances_Å": {"Nb–Te": 2.82, "Nb–Se": 2.68}}, "structure": {"cell": {"a": 10.236, "c": 3.517}, "sites": [["Nb", "6h", 0.4878, 0.1055, 0.25], [{"Te": 0.25, "Se": 0.75}, "2c", "1/3", "2/3", 0.25], [{"Te": 0.25, "Se": 0.75}, "6h", 0.3394, 0.2781, 0.25]], "relaxed_in": "r²SCAN+rVV10", "starting_structure": "one between the relaxed Nb3Te4 and Nb3Se4, both begun in the structure of Nb3Te4, which is a measured one from the Crystallography Open Database"}, "ground_state": {"method": "r²SCAN+rVV10", "program": "dft", "energy_above_hull_meV_per_atom": 18}, "notes_on_the_results": {"notes": ["The mixing energy takes the end members on the cell's own k-points, and would be 17.7 meV per atom with them on their usual meshes. In our tests on small cells of metals, the k-points left errors of up to 4 meV per atom in the mixing energy.", "The structure is the supercell's average, in Nb3Te4's symmetry, and the atoms lie up to 0.29 Å from its sites. A learned potential took the relaxation's first steps, and DFT finished it."]}, "run_times": {"this_property": ["r²SCAN+rVV10 single point, 5 runs (14 atoms): from 16 s to 55 s (both of those: 160 k-points, spin-polarised, light settings) on 4 vCPUs, summing to 3.0 min.", "r²SCAN+rVV10 relaxation (14 atoms, 160 k-points, 6 steps): 4 s on one H100 GPU.", "r²SCAN+rVV10 single point with band energies (14 atoms, 176 k-points, bands at 80 k-points): 14 s on 16 vCPUs (AMD EPYC).", "r²SCAN+rVV10 single point with density of states (14 atoms, 72 k-points, 576-point k-mesh for the density of states): 21 s on 4 vCPUs (Intel Xeon 6975P-C).", "r²SCAN+rVV10+SOC single point with density of states (14 atoms, 72 k-points, 576-point k-mesh for the density of states): 1.9 min on 16 vCPUs (AMD EPYC).", "The learned potential PET-MAD, first guess at the structure, which DFT may not use (14 atoms): 10 s on 4 vCPUs (Intel Xeon).", "r²SCAN+rVV10 single point, 2 runs (14 atoms): 15 s (160 k-points, light settings) and 22 s (63 k-points, spin-polarised) on 4 vCPUs (AMD EPYC).", "r²SCAN+rVV10 single point, 6 runs: from 9 s (14 atoms, 160 k-points, spin-polarised, light settings) to 2.7 min (56 atoms, 80 k-points) on 16 vCPUs (AMD EPYC), summing to 4.1 min.", "r²SCAN+rVV10 relaxation, 2 runs: 13 s (14 atoms, 176 k-points, 7 steps) and 4.0 min (56 atoms, 48 k-points, 6 steps) on 16 vCPUs (AMD EPYC).", "r²SCAN+rVV10 single point with band energies (14 atoms, 176 k-points, bands at 122 k-points): 18 s on 16 vCPUs (AMD EPYC).", "The learned potential PET-MAD, relaxations of the shaken end members, with the choice of their supercell (56 atoms): 29 s on 4 vCPUs (Intel Xeon).", "icet and the learned potential PET-MAD, search for a special quasirandom structure, and its relaxation to start DFT from (56 atoms): 47 s on 4 vCPUs (Intel Xeon).", "Together these used 3.2 vCPU-hours and 4 s of an H100.", "Of these, the runs added for a random alloy's supercell (methods run: r²SCAN+rVV10, a learned potential) used 2.7 vCPU-hours and 4 s of an H100.", "A calculation may also rest on runs that weren't added for it.", "Its runs, timed or not, include those on its pure end members."]}}